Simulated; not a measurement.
{"material": "amorphous Ti₈₈Pb₁₂ oxide", "nominal_atomic_percent": {"O": 65.28, "Pb": 4.17, "Ti": 30.56}, "how_its_cells_were_made": "The learned potential PET-MAD-S 1.6 cooled 6 melts of about 99 atoms (starting temperature 2900 to 3300 K) at 64 to 73 K/ps, with its pressure corrected to DFT's, to 45% of their starting temperature, and then to 300 K in a few ps. VASP, in r²SCAN+rVV10 without spin, then relaxed each glass's atoms and volume at 0 K. Springs kept the hot anions from pairing. So fast a quench leaves more disorder than a real glass has, and the composition may really crystallise or unmix.", "cells": 5, "density": {"method": "The volume that VASP's r²SCAN+rVV10 gave after the learned potential's quench.", "known_error": "It was 4% from the measured density (root mean square) in 45 oxide glasses and dense films.", "g_per_cm3": 4.63}, "thermal_conductivity": {"method": "Calculated by the harmonic theory of Allen and Feldman, in r²SCAN+rVV10 without spin, by our plane-wave PAW DFT code. That relaxed each cell's atoms again at its volume, to 0.003 eV/Å, and found its force constants by perturbation theory, at 500 eV and Γ. They were interpolated to 4×4×4 wavevectors, with the long-ranged forces of the Born charges. A mode's diffusivity sums its couplings to the others by the heat flux, and we gave that sum's delta function a Gaussian's standard deviation of 1.2 meV, which is four spacings of the lower half of the modes. The modes have Bose–Einstein statistics, and the structure is frozen at every temperature. Anharmonicity, the long free paths of sound waves, any electrons' heat and a film's interfaces are left out.", "known_error": "It usually reads low, and it failed its check on films. For about 55 bulk oxide glasses at room temperature, it gave a median 0.8 of the measured value, and 0.65 to 1.1 for eight in ten. About a quarter of those were measured as diffusivities, which we multiplied by our own heat capacities. For 19 oxide and nitride films the median was 0.8 too, but that range was 0.5 to 1.6, and it predicted the changes between one laboratory's films no better than assuming none. In–Zn and In–Ga–Zn oxides read 0.45 to 0.75, and no oxide of Hf or Zr could be checked. Other temperatures are nearly unchecked, and the cold values can be much lower still, as Si₃N₄'s was at 100 K.", "numerical_tests": "In tests on three to fourteen oxide cells each, other k-points, a higher cutoff or HSE06 moved the value at 300 K by under 2%. Twice the atoms moved Al₂O₃'s by 2%, and SiO₂'s by −1 ± 8%. VASP's force constants, with our own sum, agreed within 3% in two cells.", "cautions": ["Some of these results are doubtful; see the notes after them."], "at_300_k_w_per_m_k": 1.02, "its_standard_error_over_the_cells": 0.02, "by_cell_at_300_k_w_per_m_k": {"1": 1.04, "2": 1.05, "3": 1.02, "4": 0.943, "5": 1.04}, "thermal_diffusivity_at_300_k_mm2_per_s": 0.403, "by_temperature_w_per_m_k": {"100 K": 0.451, "150 K": 0.667, "200 K": 0.824, "250 K": 0.937, "300 K": 1.02, "400 K": 1.12, "500 K": 1.18, "600 K": 1.21}, "notes_on_the_results": {"cautions": ["In cells 1, 3 and 5, some interpolated modes away from Γ are imaginary, and are left out."]}}, "minimum_thermal_conductivity": {"method": "Cahill and Pohl's formula, for comparison, with the speeds of sound from Voigt's averages of VASP's r²SCAN+rVV10 elastic constants. For those a learned potential proposed how the ions follow a strain.", "known_error": "For about 75 oxides and nitrides, the value at 300 K was a median 1.0 times the measured one, and 0.7 to 1.6 for eight in ten. Such cells' Young's moduli average about a fifth under the measured ones, so the speeds are probably a tenth low.", "longitudinal_and_transverse_speeds_km_per_s": [5.32, 2.8], "at_300_k_w_per_m_k": 1.0, "at_high_temperature_w_per_m_k": 1.2}, "thermodynamics": {"method": "Our harmonic sums over the same r²SCAN+rVV10 modes of our DFT code, at constant volume.", "known_error": "They weren't checked against measurements. They leave out anharmonicity, expansion, the glass transition and the configurational entropy.", "heat_capacity_j_per_g_k": {"100 K": 0.211, "150 K": 0.329, "200 K": 0.423, "250 K": 0.494, "300 K": 0.546, "400 K": 0.613, "500 K": 0.652, "600 K": 0.675}, "vibrational_entropy_at_300_k_j_per_k_and_mole_of_atoms": 18.8, "zero_point_energy_mev_per_atom": 71.5}, "vibrations": {"method": "Our sums over the same harmonic r²SCAN+rVV10 modes and Allen–Feldman diffusivities of our DFT code, with the cells pooled. A participation ratio is 1 where all atoms share a mode's energy equally.", "known_error": "They weren't checked against measurements. In four cells of various glasses, VASP's wavenumbers agreed within about 5 cm⁻¹ (root mean square). So small a cell describes the lowest band poorly, and overstates a localised mode's participation ratio.", "columns": ["per cent of the modes", "their mean diffusivity in mm²/s", "per cent of the conductivity at 300 K", "their mean participation ratio at Γ", "per cent of the infrared intensity at Γ, by the Born charges of every cell"], "by_wavenumber_per_cm": {"0 to 50": [2.1, 0.653, 4.5, 0.06, 0.2], "50 to 100": [5.9, 0.415, 8.1, 0.18, 1.1], "100 to 150": [7.1, 0.522, 12.0, 0.44, 1.5], "150 to 200": [8.5, 0.489, 13.1, 0.44, 3.6], "200 to 250": [9.0, 0.438, 12.0, 0.45, 5.4], "250 to 300": [8.8, 0.425, 10.8, 0.46, 8.6], "300 to 350": [8.0, 0.392, 8.6, 0.47, 9.1], "350 to 400": [7.4, 0.369, 7.0, 0.45, 10.2], "400 to 450": [7.0, 0.337, 5.6, 0.42, 10.9], "450 to 500": [6.7, 0.319, 4.8, 0.41, 9.9], "500 to 550": [6.4, 0.294, 3.8, 0.37, 9.5], "550 to 600": [5.3, 0.294, 2.9, 0.35, 9.9], "600 to 650": [4.8, 0.283, 2.2, 0.35, 8.0], "650 to 700": [2.9, 0.242, 1.0, 0.28, 4.3], "700 to 750": [2.4, 0.29, 0.9, 0.27, 2.1], "750 to 800": [2.6, 0.338, 1.0, 0.26, 1.9], "800 to 850": [2.7, 0.318, 0.9, 0.24, 2.1], "850 to 900": [1.9, 0.283, 0.5, 0.14, 1.2], "900 to 950": [0.7, 0.153, 0.1, 0.07, 0.5], "950 to 1000": [0.1, 0.018, 0.0, 0.02, 0.1]}}, "dielectric_response": {"method": "Perturbation theory in r²SCAN+rVV10 by our DFT code, on a shifted 2×2×2 mesh, with the ions' part from the harmonic modes at Γ. One soft mode can dominate that part in a cell, so these are medians over every cell.", "known_error": "These weren't themselves checked against measurements. In 356 oxide cells both constants were a median 2% above those of a method in VASP, whose static constant erred by about 25% against measured oxides. That one was 1.6 to 1.8 times too high for five of nine films with much La or Zr, and only 0.4 to 0.6 of the four highest measured constants, those of Nb₂O₅, SrTa₂O₆, LaLuO₃ and a bismuth borate.", "electronic_dielectric_constant": 5.42, "static_dielectric_constant": 31.5, "mean_born_charges_e": {"O": -2.65, "Pb": 3.5, "Ti": 5.2}}, "notes_on_the_results": {"remarks": ["One melt gave no relaxation. The relaxation stalled."]}, "run_times": ["r²SCAN+rVV10 relaxation, perturbation theory with a field and Allen–Feldman sums in our DFT code, 5 runs (98 to 101 atoms): 485 to 592 s each on 16 vCPUs (AMD EPYC)."]}